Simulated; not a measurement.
{"material": "ScCo on InP(110)", "family": "metallic compounds on III–V and II–VI semiconductors", "design": {"semiconductor": "InP", "face": "(110)", "contact": "ScCo"}, "name": "ScCo on InP(110)", "semiconductor": "InP", "semiconductor_face": "(110)", "contact": "ScCo", "contact_structure": "relaxed from COD 1523971", "contact_space_group": "Pm-3m", "spin": "none, so any magnetic order is left out", "terminating_element": null, "segregated_element": null, "method": "Periodic cells of alternating semiconductor and contact, each with two interfaces and its own orientation of the contact, which takes the strain. The learned potential PET-MAD chose each cell's endings and arrangement. Our DFT code then relaxed all but the semiconductor's middle in r²SCAN (PAW, 480 eV). A barrier joins r²SCAN's Fermi level to the bulk's HSE06 band edges through the electrostatic potential in that middle, with spin–orbit coupling in the valence edge. It and the interface energy are means of the cell's two interfaces. The interface energy is against the bulk semiconductor and the strained contact, whose strain energy is the learned potential's, at the chemical potentials given, which are in the middle of any range that is left free, and against the pure element for any added atoms. That with no reservoir has each cell at the potentials that favour it least, of those that the two crystals allow. A relaxation has settled once its forces are under 0.12 eV/Å and the next step promises under 0.03 eV, or once they are under 0.35 eV/Å and two steps have gained under 0.03 eV.", "check_against_measurements": {"summary": "This method failed its comparison with measurements on such contacts. Against 47 published barriers of cleanly laid contacts on III–V crystals, nearly all pure metals and two on an antimony-covered face, it was 0.30 eV off (root mean square), and 0.19 eV too low on average. The difference between two contacts on one crystal was 0.22 eV off, which is worse than the 0.17 eV of predicting none, though the difference between two semiconductors under one metal did beat that. These compounds, the ordered alloys and interface energies are unchecked. So these values are this method's, and aren't known to be a real contact's.", "properties": {}}, "notes": ["every interface is clean and at 0 K; the search lets the outer 3 to 4 Å of each crystal mix, which for a reactive metal can take up most or all of the contact, as that may be only 11 Å thick", "the search is short and can miss the lowest arrangement, and the barriers have no image lowering or band bending", "the k-mesh is shifted to leave out the zone's centre, so states at a band's very edge aren't sampled; a negative barrier means that the Fermi level lies in the band, and its size is rough", "VASP supplied the band edges' small steps from the k-mesh to the true extrema, and the spin–orbit shift"], "caution": "Some of these results are doubtful; see the notes after them.", "electron_barrier_eV": 0.15, "hole_barrier_eV": 1.18, "hse06_band_gap_eV": 1.34, "interface_energy_J_per_m2": -0.75, "interface_energy_with_no_reservoir_J_per_m2": -0.37, "values_are": "means over the cells", "cells_without_a_result": 0, "barrier_standard_error_eV": 0.1, "barrier_standard_error_is": "from the difference between a cell's two interfaces", "chemical_potentials_against_the_elements_eV": {"In": -0.38, "P": -0.38, "Sc": -0.32, "Co": -0.32}, "cells": [{"contact_face": "(110)", "contact_strains_percent": [-5.9, -5.9], "area_angstrom2": 49.3, "formula": "Co23In23P28Sc23", "electron_barrier_eV": 0.39, "hole_barrier_eV": 0.95, "interface_energy_J_per_m2": -0.91, "rough_electron_barriers_at_the_semiconductors_upper_and_lower_faces_from_the_field_in_its_middle_eV": [0.57, 0.2], "k_mesh": [4, 4, 1], "largest_force_eV_per_angstrom": 0.108, "relaxation_settled": true, "thickest_mixed_layer_angstrom": 2.5, "contact_atoms": 46, "contact_atoms_over_3.6_angstrom_from_the_semiconductors": 17, "structure_from_the_learned_potential": {"lattice_angstrom": [[4.174, 5.904, 0.0], [-4.174, 5.904, 0.0], [1.459, -1.755, 38.894]], "species": ["Sc", "Co", "Co", "Sc", "Co", "Co", "Sc", "Sc", "Co", "Co", "P", "P", "Co", "Co", "Co", "P", "P", "Sc", "Sc", "Sc", "Sc", "In", "P", "In", "In", "In", "P", "In", "P", "P", "P", "In", "In", "In", "In", "P", "P", "In", "In", "P", "P", "In", "In", "P", "P", "In", "In", "P", "P", "In", "In", "P", "P", "In", "In", "P", "P", "In", "P", "In", "P", "In", "P", "In", "Sc", "Co", "Sc", "Sc", "P", "Co", "P", "P", "P", "Co", "Co", "Sc", "Co", "Sc", "Sc", "Co", "Sc", "Co", "Co", "Co", "Co", "Sc", "Sc", "Sc", "Sc", "Co", "Co", "Co", "Co", "Sc", "Sc", "Sc", "Sc"], "cartesian_positions_angstrom": [[-0.552, 4.659, -17.907], [1.572, 6.053, -17.851], [1.555, 3.108, -17.843], [-0.499, 7.602, -17.751], [-2.645, 6.1, -17.74], [1.61, 9.046, -17.697], [-0.571, 10.538, -17.658], [-0.586, 1.703, -17.215], [1.119, 4.512, -15.992], [1.018, 6.902, -15.746], [-3.346, 5.74, -15.631], [-1.563, 8.905, -15.646], [-1.281, 4.117, -15.543], [0.548, 9.47, -15.457], [-1.487, 6.696, -15.435], [2.218, 8.217, -14.619], [0.015, 5.465, -14.391], [2.788, 5.469, -14.33], [0.629, 2.337, -14.076], [-0.316, 8.08, -13.454], [-2.262, 4.864, -13.325], [2.438, 7.914, -11.924], [-2.202, 7.209, -11.742], [-0.313, 11.322, -11.539], [0.305, 5.995, -11.434], [-2.126, 8.646, -9.506], [0.104, 4.463, -9.4], [-2.065, 3.093, -9.371], [-0.1, 10.259, -9.276], [2.102, 7.442, -7.335], [-2.094, 7.328, -7.326], [0.046, 5.924, -7.286], [4.135, 5.917, -7.263], [-2.087, 8.855, -5.218], [-2.087, 2.952, -5.218], [0.0, 10.331, -5.218], [0.0, 4.428, -5.218], [-4.174, 5.904, -3.131], [0.0, 5.904, -3.131], [-2.087, 7.38, -3.131], [2.087, 7.38, -3.131], [-2.087, 8.855, -1.044], [-2.087, 2.952, -1.044], [0.0, 10.331, -1.044], [0.0, 4.428, -1.044], [-4.174, 5.904, 1.044], [0.0, 5.904, 1.044], [-2.087, 7.38, 1.044], [2.087, 7.38, 1.044], [-2.087, 8.855, 3.131], [-2.087, 2.952, 3.131], [0.0, 10.331, 3.131], [0.0, 4.428, 3.131], [-4.174, 5.904, 5.218], [0.0, 5.904, 5.218], [-2.087, 7.38, 5.218], [2.087, 7.38, 5.218], [2.023, 3.038, 7.216], [0.046, 10.26, 7.223], [2.155, 8.772, 7.369], [-0.057, 4.539, 7.499], [-1.745, 6.964, 9.104], [1.914, 7.264, 9.411], [-0.214, 11.083, 9.599], [0.599, 5.137, 10.108], [-2.216, 6.06, 11.342], [-0.627, 1.457, 11.516], [0.579, 8.355, 11.596], [-1.314, 4.021, 11.728], [2.869, 4.39, 11.859], [-2.148, 8.19, 11.89], [1.284, 5.937, 12.511], [0.541, 11.012, 12.653], [0.638, 3.772, 12.642], [-3.192, 7.08, 13.633], [-1.004, 5.743, 13.932], [0.98, 7.379, 14.278], [-1.172, 8.779, 14.313], [-1.135, 2.857, 14.324], [0.952, 10.228, 14.562], [2.938, 5.781, 14.484], [-1.139, 7.289, 16.483], [-1.135, 10.237, 16.634], [2.994, 7.272, 16.644], [-1.186, 4.317, 16.578], [0.914, 2.869, 16.551], [0.859, 5.792, 16.622], [0.935, 8.743, 16.667], [-3.184, 5.856, 16.571], [-3.248, 7.293, 18.861], [0.919, 4.338, 18.806], [0.908, 7.231, 18.908], [0.919, 10.237, 18.978], [-1.202, 2.836, 18.88], [-1.233, 5.775, 18.916], [-1.144, 8.73, 18.813], [3.081, 5.804, 18.912]]}, "structure_relaxed_in_r2scan": {"lattice_angstrom": [[4.174, 5.904, 0.0], [-4.174, 5.904, 0.0], [1.428, -1.745, 38.86]], "species": ["Sc", "Co", "Co", "Sc", "Co", "Co", "Sc", "Sc", "Co", "Co", "P", "P", "Co", "Co", "Co", "P", "P", "Sc", "Sc", "Sc", "Sc", "In", "P", "In", "In", "In", "P", "In", "P", "P", "P", "In", "In", "In", "In", "P", "P", "In", "In", "P", "P", "In", "In", "P", "P", "In", "In", "P", "P", "In", "In", "P", "P", "In", "In", "P", "P", "In", "P", "In", "P", "In", "P", "In", "Sc", "Co", "Sc", "Sc", "P", "Co", "P", "P", "P", "Co", "Co", "Sc", "Co", "Sc", "Sc", "Co", "Sc", "Co", "Co", "Co", "Co", "Sc", "Sc", "Sc", "Sc", "Co", "Co", "Co", "Co", "Sc", "Sc", "Sc", "Sc"], "cartesian_positions_angstrom": [[-0.486, 4.651, -17.894], [1.621, 6.057, -17.826], [1.616, 3.094, -17.826], [-0.457, 7.576, -17.744], [-2.598, 6.065, -17.737], [1.636, 9.052, -17.715], [-0.537, 10.517, -17.688], [-0.539, 1.71, -17.219], [1.108, 4.448, -15.956], [1.006, 6.877, -15.734], [-3.377, 5.722, -15.637], [-1.55, 8.884, -15.685], [-1.343, 4.122, -15.599], [0.533, 9.442, -15.482], [-1.534, 6.704, -15.464], [2.232, 8.207, -14.642], [-0.04, 5.444, -14.446], [2.77, 5.48, -14.353], [0.608, 2.351, -14.076], [-0.31, 8.051, -13.476], [-2.291, 4.807, -13.354], [2.346, 7.918, -11.921], [-2.169, 7.266, -11.748], [-0.247, 11.448, -11.532], [0.273, 5.949, -11.441], [-2.127, 8.678, -9.499], [0.078, 4.458, -9.402], [-2.099, 3.081, -9.38], [-0.117, 10.297, -9.298], [2.094, 7.446, -7.321], [-2.097, 7.336, -7.321], [0.047, 5.922, -7.292], [4.127, 5.916, -7.271], [-2.087, 8.855, -5.218], [-2.087, 2.952, -5.218], [0.0, 10.331, -5.218], [0.0, 4.428, -5.218], [-4.174, 5.904, -3.131], [0.0, 5.904, -3.131], [-2.087, 7.38, -3.131], [2.087, 7.38, -3.131], [-2.087, 8.855, -1.044], [-2.087, 2.952, -1.044], [0.0, 10.331, -1.044], [0.0, 4.428, -1.044], [-4.174, 5.904, 1.044], [0.0, 5.904, 1.044], [-2.087, 7.38, 1.044], [2.087, 7.38, 1.044], [-2.087, 8.855, 3.131], [-2.087, 2.952, 3.131], [0.0, 10.331, 3.131], [0.0, 4.428, 3.131], [-4.174, 5.904, 5.218], [0.0, 5.904, 5.218], [-2.087, 7.38, 5.218], [2.087, 7.38, 5.218], [2.013, 3.026, 7.242], [0.026, 10.26, 7.235], [2.147, 8.795, 7.357], [-0.062, 4.561, 7.502], [-1.727, 7.03, 9.177], [1.949, 7.285, 9.411], [-0.187, 11.158, 9.588], [0.598, 5.16, 10.104], [-2.219, 6.066, 11.39], [-0.625, 1.484, 11.524], [0.586, 8.302, 11.61], [-1.292, 4.022, 11.761], [2.818, 4.375, 11.805], [-2.127, 8.163, 11.945], [1.276, 5.918, 12.505], [0.478, 11.012, 12.611], [0.662, 3.751, 12.661], [-3.221, 7.043, 13.707], [-0.991, 5.743, 13.953], [0.99, 7.366, 14.249], [-1.139, 8.767, 14.329], [-1.124, 2.85, 14.327], [0.972, 10.203, 14.495], [2.908, 5.74, 14.476], [-1.128, 7.274, 16.504], [-1.126, 10.234, 16.629], [3.008, 7.265, 16.622], [-1.184, 4.324, 16.579], [0.93, 2.874, 16.515], [0.87, 5.782, 16.608], [0.952, 8.745, 16.634], [-3.188, 5.858, 16.512], [-3.242, 7.282, 18.842], [0.928, 4.34, 18.8], [0.916, 7.232, 18.874], [0.917, 10.231, 18.932], [-1.178, 2.839, 18.84], [-1.23, 5.773, 18.902], [-1.146, 8.732, 18.784], [3.082, 5.802, 18.89]]}}, {"contact_face": "(100)", "contact_strains_percent": [6.4, -5.9], "area_angstrom2": 98.6, "formula": "Co40In51P57Sc50", "electron_barrier_eV": 0.17, "hole_barrier_eV": 1.17, "interface_energy_J_per_m2": -0.88, "rough_electron_barriers_at_the_semiconductors_upper_and_lower_faces_from_the_field_in_its_middle_eV": [0.46, -0.13], "k_mesh": [4, 2, 1], "largest_force_eV_per_angstrom": 0.057, "relaxation_settled": true, "thickest_mixed_layer_angstrom": 5.3, "contact_atoms": 90, "contact_atoms_over_3.6_angstrom_from_the_semiconductors": 36, "structure_from_the_learned_potential": {"lattice_angstrom": [[0.0, 5.904, 0.0], [-16.698, 0.0, 0.0], [2.711, 1.762, 41.359]], "species": ["Sc", "Sc", "Sc", "Sc", "Sc", "Sc", "Sc", "Sc", "Sc", "Sc", "Co", "Co", "Co", "Co", "Co", "Co", "Co", "Co", "Co", "P", "P", "P", "P", "Co", "Sc", "Sc", "In", "Sc", "P", "Sc", "P", "Sc", "Sc", "Sc", "In", "Sc", "In", "P", "In", "In", "Sc", "P", "P", "In", "Sc", "P", "In", "P", "In", "In", "P", "In", "P", "P", "In", "P", "P", "In", "P", "In", "In", "In", "In", "In", "In", "P", "P", "P", "P", "In", "In", "In", "In", "P", "P", "P", "P", "In", "In", "In", "In", "P", "P", "P", "P", "In", "In", "In", "In", "P", "P", "P", "P", "In", "In", "In", "In", "P", "P", "P", "P", "In", "In", "In", "In", "P", "P", "P", "P", "P", "In", "In", "P", "In", "In", "P", "P", "In", "P", "P", "P", "In", "In", "P", "Sc", "In", "P", "In", "P", "In", "In", "In", "In", "Sc", "P", "Sc", "Sc", "Sc", "Co", "Sc", "Sc", "Sc", "P", "Co", "P", "P", "P", "Sc", "Sc", "P", "Co", "Co", "Co", "Co", "Co", "Co", "Co", "Co", "Sc", "Sc", "Sc", "Sc", "Sc", "Sc", "Sc", "Sc", "Sc", "Sc", "Co", "Co", "Co", "Co", "Co", "Co", "Co", "Co", "Co", "Co", "Sc", "Sc", "Sc", "Sc", "Sc", "Sc", "Sc", "Sc", "Sc", "Sc", "Co", "Co", "Co", "Co", "Co", "Co", "Co", "Co", "Co", "Co"], "cartesian_positions_angstrom": [[-15.724, 1.191, -18.127], [-12.278, 4.108, -18.014], [-5.647, 1.046, -17.939], [-2.369, 1.029, -18.018], [-12.288, 1.162, -17.93], [-9.0, 4.015, -17.811], [-15.648, 4.175, -17.857], [-5.628, 4.029, -17.768], [-9.044, 1.068, -17.643], [-2.22, 3.954, -17.632], [-14.032, 2.666, -16.48], [-13.823, 5.616, -16.463], [-7.291, 5.618, -16.249], [-7.199, 2.328, -16.169], [-11.126, 2.688, -16.204], [-4.14, 2.413, -16.13], [-0.79, 5.851, -16.131], [-11.099, 5.534, -16.057], [-0.152, 2.574, -16.042], [-2.135, 1.821, -15.508], [-15.298, 1.035, -15.548], [-5.596, 0.983, -15.313], [-12.612, 4.074, -15.32], [-9.51, 1.266, -15.077], [-3.353, 5.445, -15.034], [-9.138, 3.901, -14.824], [-5.904, 3.997, -14.72], [-15.123, 4.259, -14.578], [-1.025, 4.255, -14.572], [-12.702, 1.418, -14.524], [-10.636, 5.813, -13.778], [-7.543, 0.944, -13.682], [-0.328, 1.081, -13.672], [-3.731, 2.326, -13.316], [-10.194, 2.26, -12.45], [-12.408, 4.483, -12.355], [-7.482, 3.812, -12.317], [-14.963, 5.589, -12.288], [-14.565, 2.367, -12.268], [-4.055, 5.421, -12.044], [-0.517, 4.021, -11.997], [-5.917, 1.684, -11.611], [-1.779, 1.653, -11.489], [-8.39, 0.4, -10.905], [-16.215, 0.837, -10.369], [-12.352, 4.606, -9.632], [-10.38, 2.923, -9.527], [-4.121, 4.567, -9.512], [-14.38, 3.103, -9.485], [-6.097, 2.97, -9.361], [-0.0, 4.422, -9.322], [-2.162, 2.997, -9.271], [-8.261, 4.399, -9.213], [-14.584, 1.486, -7.421], [-12.48, 5.867, -7.377], [-10.45, 1.52, -7.352], [-6.237, 1.482, -7.304], [-4.191, 5.886, -7.306], [-2.102, 1.462, -7.283], [-8.369, 0.063, -7.204], [0.001, 0.023, -7.211], [-10.436, 2.952, -5.218], [-6.262, 2.952, -5.218], [-2.087, 2.952, -5.218], [-14.611, 2.952, -5.218], [-12.524, 4.428, -5.218], [-8.349, 4.428, -5.218], [-4.174, 4.428, -5.218], [0.0, 4.428, -5.218], [-8.349, 0.0, -3.131], [-4.174, 0.0, -3.131], [0.0, 0.0, -3.131], [-12.524, 0.0, -3.131], [-10.436, 1.476, -3.131], [-6.262, 1.476, -3.131], [-2.087, 1.476, -3.131], [-14.611, 1.476, -3.131], [-6.262, 2.952, -1.044], [-2.087, 2.952, -1.044], [-14.611, 2.952, -1.044], [-10.436, 2.952, -1.044], [-8.349, 4.428, -1.044], [-4.174, 4.428, -1.044], [0.0, 4.428, -1.044], [-12.524, 4.428, -1.044], [-4.174, 0.0, 1.044], [0.0, 0.0, 1.044], [-12.524, 0.0, 1.044], [-8.349, 0.0, 1.044], [-6.262, 1.476, 1.044], [-2.087, 1.476, 1.044], [-14.611, 1.476, 1.044], [-10.436, 1.476, 1.044], [-2.087, 2.952, 3.131], [-14.611, 2.952, 3.131], [-10.436, 2.952, 3.131], [-6.262, 2.952, 3.131], [-4.174, 4.428, 3.131], [0.0, 4.428, 3.131], [-12.524, 4.428, 3.131], [-8.349, 4.428, 3.131], [0.0, 0.0, 5.218], [-12.524, 0.0, 5.218], [-8.349, 0.0, 5.218], [-4.174, 0.0, 5.218], [-2.087, 1.476, 5.218], [-14.611, 1.476, 5.218], [-10.436, 1.476, 5.218], [-6.262, 1.476, 5.218], [-12.516, 4.326, 7.196], [-2.056, 3.034, 7.191], [-10.36, 2.988, 7.269], [-4.217, 4.413, 7.273], [-14.711, 2.989, 7.276], [-6.28, 2.903, 7.405], [-8.306, 4.49, 7.405], [-0.014, 4.555, 7.441], [-12.468, 5.881, 9.156], [-14.602, 1.331, 9.222], [-10.401, 1.478, 9.332], [-2.097, 1.372, 9.138], [-4.253, 5.877, 9.376], [-8.281, 0.029, 9.577], [-6.252, 1.612, 9.69], [-16.736, -0.012, 9.775], [-2.102, 3.461, 10.528], [-12.495, 4.536, 11.331], [-14.154, 2.524, 11.378], [-16.189, 4.115, 11.538], [-10.516, 2.742, 11.548], [-4.773, 4.276, 11.846], [-7.832, 4.342, 12.053], [-3.271, 1.662, 12.582], [-6.487, 1.391, 12.428], [-0.409, 1.147, 12.765], [-14.554, 5.773, 12.858], [-10.977, 5.815, 12.922], [-1.55, 4.794, 13.118], [-4.046, 5.595, 14.02], [-15.753, 2.965, 13.978], [-12.616, 2.878, 14.03], [-9.39, 2.766, 14.23], [-6.234, 5.646, 14.51], [-16.277, 0.168, 14.671], [-6.769, 2.97, 14.715], [-12.757, 5.569, 14.864], [-9.436, 0.218, 14.906], [-1.519, 1.595, 15.078], [-4.643, 1.714, 15.288], [-3.038, 3.925, 15.108], [-7.536, 1.136, 15.484], [-10.854, 4.53, 15.584], [-14.229, 1.277, 15.569], [-7.893, 4.58, 15.646], [-14.606, 4.56, 15.605], [-0.9, 4.297, 15.645], [-11.34, 1.269, 15.669], [-5.142, 4.263, 15.779], [-12.927, 2.936, 17.161], [-16.172, 2.888, 17.216], [-2.94, 5.706, 17.296], [-9.676, 2.91, 17.353], [-16.225, -0.045, 17.376], [-6.285, 5.804, 17.468], [-6.466, 2.834, 17.496], [-12.889, 5.864, 17.485], [-9.523, -0.014, 17.506], [-2.904, 2.826, 17.544], [-14.625, 4.371, 18.837], [-11.234, 4.371, 18.87], [-7.968, 4.352, 18.977], [-4.62, 4.302, 18.893], [-1.232, 4.356, 18.862], [-14.593, 1.42, 18.866], [-11.269, 1.45, 18.869], [-7.96, 1.411, 19.02], [-4.6, 1.364, 18.896], [-1.268, 1.345, 18.839], [-12.962, 2.906, 20.255], [-9.606, 2.894, 20.43], [-6.216, 2.857, 20.554], [-2.905, 2.848, 20.468], [-16.306, 2.863, 20.31], [-12.979, 5.855, 20.481], [-9.628, 5.845, 20.447], [-6.246, 5.811, 20.485], [-2.955, 5.8, 20.432], [-16.312, 5.819, 20.485], [-14.694, 4.394, 21.93], [-11.32, 4.398, 21.904], [-7.877, 4.348, 21.965], [-4.596, 4.331, 22.051], [-1.258, 4.352, 22.006], [-14.68, 1.389, 21.954], [-11.3, 1.448, 21.904], [-7.878, 1.405, 21.976], [-4.619, 1.342, 22.057], [-1.253, 1.314, 21.961]]}, "structure_relaxed_in_r2scan": {"lattice_angstrom": [[0.0, 5.904, 0.0], [-16.698, 0.0, 0.0], [2.759, 1.73, 41.316]], "species": ["Sc", "Sc", "Sc", "Sc", "Sc", "Sc", "Sc", "Sc", "Sc", "Sc", "Co", "Co", "Co", "Co", "Co", "Co", "Co", "Co", "Co", "P", "P", "P", "P", "Co", "Sc", "Sc", "In", "Sc", "P", "Sc", "P", "Sc", "Sc", "Sc", "In", "Sc", "In", "P", "In", "In", "Sc", "P", "P", "In", "Sc", "P", "In", "P", "In", "In", "P", "In", "P", "P", "In", "P", "P", "In", "P", "In", "In", "In", "In", "In", "In", "P", "P", "P", "P", "In", "In", "In", "In", "P", "P", "P", "P", "In", "In", "In", "In", "P", "P", "P", "P", "In", "In", "In", "In", "P", "P", "P", "P", "In", "In", "In", "In", "P", "P", "P", "P", "In", "In", "In", "In", "P", "P", "P", "P", "P", "In", "In", "P", "In", "In", "P", "P", "In", "P", "P", "P", "In", "In", "P", "Sc", "In", "P", "In", "P", "In", "In", "In", "In", "Sc", "P", "Sc", "Sc", "Sc", "Co", "Sc", "Sc", "Sc", "P", "Co", "P", "P", "P", "Sc", "Sc", "P", "Co", "Co", "Co", "Co", "Co", "Co", "Co", "Co", "Sc", "Sc", "Sc", "Sc", "Sc", "Sc", "Sc", "Sc", "Sc", "Sc", "Co", "Co", "Co", "Co", "Co", "Co", "Co", "Co", "Co", "Co", "Sc", "Sc", "Sc", "Sc", "Sc", "Sc", "Sc", "Sc", "Sc", "Sc", "Co", "Co", "Co", "Co", "Co", "Co", "Co", "Co", "Co", "Co"], "cartesian_positions_angstrom": [[-15.746, 1.234, -18.085], [-12.335, 4.118, -18.006], [-5.635, 1.069, -17.897], [-2.379, 1.069, -17.984], [-12.359, 1.179, -17.938], [-9.03, 4.061, -17.798], [-15.658, 4.207, -17.803], [-5.633, 4.057, -17.773], [-9.08, 1.114, -17.61], [-2.228, 3.993, -17.625], [-14.034, 2.667, -16.45], [-13.792, 5.625, -16.424], [-7.301, 5.684, -16.229], [-7.239, 2.378, -16.187], [-11.1, 2.677, -16.265], [-4.121, 2.472, -16.118], [-0.788, 5.971, -16.144], [-11.068, 5.582, -16.141], [-0.134, 2.592, -15.905], [-2.136, 1.844, -15.475], [-15.294, 1.012, -15.528], [-5.603, 1.08, -15.282], [-12.55, 4.073, -15.319], [-9.458, 1.214, -15.056], [-3.384, 5.42, -15.039], [-9.193, 3.902, -14.828], [-5.933, 4.05, -14.751], [-15.06, 4.266, -14.55], [-0.97, 4.33, -14.687], [-12.664, 1.469, -14.534], [-10.677, 5.796, -13.831], [-7.477, 0.854, -13.628], [-0.35, 0.942, -13.658], [-3.89, 2.26, -13.335], [-10.179, 2.226, -12.44], [-12.407, 4.482, -12.361], [-7.461, 3.747, -12.342], [-14.946, 5.559, -12.25], [-14.533, 2.317, -12.267], [-3.807, 5.367, -12.029], [-0.525, 3.939, -12.063], [-5.952, 1.681, -11.561], [-1.827, 1.649, -11.554], [-8.417, 0.29, -10.953], [-16.305, 0.853, -10.398], [-12.362, 4.61, -9.611], [-10.423, 2.897, -9.538], [-4.129, 4.576, -9.501], [-14.385, 3.086, -9.522], [-6.118, 2.995, -9.344], [-0.017, 4.405, -9.37], [-2.19, 2.982, -9.3], [-8.303, 4.367, -9.194], [-14.604, 1.5, -7.419], [-12.499, 5.876, -7.377], [-10.455, 1.512, -7.342], [-6.242, 1.484, -7.293], [-4.188, 5.89, -7.311], [-2.092, 1.457, -7.285], [-8.373, 0.056, -7.223], [0.004, -0.003, -7.244], [-10.436, 2.952, -5.218], [-6.262, 2.952, -5.218], [-2.087, 2.952, -5.218], [-14.611, 2.952, -5.218], [-12.524, 4.428, -5.218], [-8.349, 4.428, -5.218], [-4.174, 4.428, -5.218], [0.0, 4.428, -5.218], [-8.349, 0.0, -3.131], [-4.174, 0.0, -3.131], [0.0, 0.0, -3.131], [-12.524, 0.0, -3.131], [-10.436, 1.476, -3.131], [-6.262, 1.476, -3.131], [-2.087, 1.476, -3.131], [-14.611, 1.476, -3.131], [-6.262, 2.952, -1.044], [-2.087, 2.952, -1.044], [-14.611, 2.952, -1.044], [-10.436, 2.952, -1.044], [-8.349, 4.428, -1.044], [-4.174, 4.428, -1.044], [0.0, 4.428, -1.044], [-12.524, 4.428, -1.044], [-4.174, 0.0, 1.044], [0.0, 0.0, 1.044], [-12.524, 0.0, 1.044], [-8.349, 0.0, 1.044], [-6.262, 1.476, 1.044], [-2.087, 1.476, 1.044], [-14.611, 1.476, 1.044], [-10.436, 1.476, 1.044], [-2.087, 2.952, 3.131], [-14.611, 2.952, 3.131], [-10.436, 2.952, 3.131], [-6.262, 2.952, 3.131], [-4.174, 4.428, 3.131], [0.0, 4.428, 3.131], [-12.524, 4.428, 3.131], [-8.349, 4.428, 3.131], [0.0, 0.0, 5.218], [-12.524, 0.0, 5.218], [-8.349, 0.0, 5.218], [-4.174, 0.0, 5.218], [-2.087, 1.476, 5.218], [-14.611, 1.476, 5.218], [-10.436, 1.476, 5.218], [-6.262, 1.476, 5.218], [-12.504, 4.333, 7.207], [-2.048, 3.014, 7.213], [-10.353, 2.972, 7.291], [-4.203, 4.401, 7.256], [-14.705, 3.004, 7.289], [-6.274, 2.903, 7.408], [-8.306, 4.487, 7.399], [-0.021, 4.566, 7.459], [-12.442, 5.893, 9.174], [-14.589, 1.325, 9.208], [-10.38, 1.492, 9.369], [-2.138, 1.37, 9.19], [-4.293, 5.843, 9.379], [-8.246, 0.046, 9.576], [-6.23, 1.634, 9.686], [-16.724, 0.018, 9.81], [-2.132, 3.52, 10.507], [-12.543, 4.53, 11.357], [-14.161, 2.489, 11.391], [-16.179, 4.122, 11.533], [-10.577, 2.779, 11.566], [-4.856, 4.242, 11.827], [-7.922, 4.372, 12.058], [-3.291, 1.643, 12.511], [-6.519, 1.479, 12.466], [-0.403, 1.139, 12.724], [-14.563, 5.762, 12.87], [-11.023, 5.882, 12.911], [-1.568, 4.789, 13.116], [-4.074, 5.629, 13.991], [-15.802, 2.98, 13.99], [-12.638, 2.928, 14.029], [-9.416, 2.772, 14.233], [-6.314, 5.675, 14.458], [-16.294, 0.15, 14.661], [-6.798, 2.92, 14.763], [-12.777, 5.636, 14.834], [-9.421, 0.15, 14.843], [-1.566, 1.591, 15.033], [-4.643, 1.673, 15.316], [-3.086, 3.886, 15.064], [-7.591, 1.13, 15.612], [-10.9, 4.518, 15.594], [-14.287, 1.298, 15.59], [-7.875, 4.552, 15.677], [-14.573, 4.543, 15.576], [-0.952, 4.282, 15.64], [-11.31, 1.308, 15.666], [-5.195, 4.275, 15.679], [-12.908, 2.943, 17.171], [-16.18, 2.894, 17.195], [-2.962, 5.707, 17.291], [-9.644, 2.897, 17.336], [-16.214, -0.037, 17.325], [-6.264, 5.793, 17.445], [-6.4, 2.845, 17.509], [-12.886, 5.865, 17.44], [-9.531, -0.03, 17.446], [-2.896, 2.82, 17.523], [-14.618, 4.379, 18.792], [-11.234, 4.374, 18.834], [-7.941, 4.347, 18.942], [-4.586, 4.308, 18.932], [-1.217, 4.356, 18.826], [-14.578, 1.422, 18.81], [-11.265, 1.439, 18.835], [-7.935, 1.399, 18.962], [-4.584, 1.363, 18.902], [-1.244, 1.348, 18.825], [-12.951, 2.907, 20.251], [-9.603, 2.891, 20.382], [-6.211, 2.854, 20.558], [-2.883, 2.845, 20.457], [-16.283, 2.867, 20.295], [-12.95, 5.857, 20.446], [-9.608, 5.843, 20.397], [-6.231, 5.809, 20.474], [-2.919, 5.797, 20.422], [-16.282, 5.82, 20.446], [-14.651, 4.399, 21.894], [-11.307, 4.395, 21.876], [-7.888, 4.339, 21.952], [-4.568, 4.319, 22.059], [-1.223, 4.351, 21.976], [-14.633, 1.391, 21.928], [-11.292, 1.441, 21.876], [-7.896, 1.408, 21.962], [-4.586, 1.356, 22.04], [-1.207, 1.319, 21.941]]}}, {"contact_face": "(110)", "contact_strains_percent": [-5.9, -5.9], "area_angstrom2": 73.9, "formula": "Co36In32P37Sc37", "electron_barrier_eV": 0.06, "hole_barrier_eV": 1.27, "interface_energy_J_per_m2": -0.76, "rough_electron_barriers_at_the_semiconductors_upper_and_lower_faces_from_the_field_in_its_middle_eV": [-0.01, 0.14], "depth_of_the_deepest_atom_whose_bonding_differs_from_the_bulks_angstrom": 4.3, "k_mesh": [4, 4, 1], "largest_force_eV_per_angstrom": 0.079, "relaxation_settled": true, "thickest_mixed_layer_angstrom": 4.7, "contact_atoms": 73, "contact_atoms_over_3.6_angstrom_from_the_semiconductors": 30, "structure_from_the_learned_potential": {"lattice_angstrom": [[4.174, 5.904, 0.0], [-8.349, 5.904, 0.0], [0.699, 0.771, 36.693]], "species": ["Sc", "Co", "Co", "Co", "Sc", "Sc", "Co", "Sc", "Sc", "Sc", "Co", "Co", "P", "P", "P", "Co", "Co", "Co", "In", "Co", "Co", "In", "Sc", "Sc", "Sc", "P", "P", "Sc", "Sc", "P", "Co", "In", "In", "In", "Sc", "In", "P", "P", "In", "In", "P", "In", "In", "In", "P", "P", "P", "In", "In", "In", "P", "P", "P", "In", "In", "In", "P", "P", "P", "In", "In", "In", "P", "P", "P", "In", "In", "In", "P", "P", "P", "In", "In", "In", "P", "P", "P", "In", "P", "In", "In", "P", "P", "In", "In", "Sc", "In", "Sc", "P", "Sc", "P", "P", "P", "P", "Co", "Sc", "Co", "Sc", "Co", "Co", "Sc", "Sc", "P", "Co", "Co", "P", "Co", "Sc", "Sc", "Co", "Co", "Co", "Co", "Co", "Sc", "Sc", "Sc", "Sc", "Co", "Co", "Co", "Co", "Co", "Co", "Sc", "Sc", "Sc", "Sc", "Sc", "Sc", "Co", "Co", "Co", "Co", "Co", "Co", "Sc", "Sc", "Sc", "Sc", "Sc", "Sc"], "cartesian_positions_angstrom": [[0.554, 2.621, -15.237], [-4.429, 3.243, -15.182], [-5.766, 7.056, -15.136], [-1.54, 4.299, -15.315], [-2.335, 2.055, -14.735], [-0.896, 6.684, -14.871], [-3.079, 8.04, -14.834], [-6.47, 4.594, -14.747], [-5.06, 9.544, -14.662], [-3.653, 5.551, -14.708], [-0.304, 0.302, -14.749], [1.135, 5.129, -14.71], [-0.481, 4.084, -13.46], [-6.9, 6.913, -13.279], [2.256, 5.97, -13.058], [-4.782, 7.153, -12.937], [-2.334, 6.844, -12.658], [-0.468, 1.973, -12.693], [-0.372, 8.636, -12.599], [-4.155, 11.436, -12.332], [0.145, 5.908, -12.32], [-3.403, 9.092, -12.055], [1.589, 3.538, -11.811], [-2.118, 4.437, -11.621], [-5.904, 5.453, -11.273], [-3.7, 6.512, -10.973], [0.379, 1.158, -10.654], [2.002, 6.834, -10.58], [-1.388, 7.194, -10.144], [0.087, 5.062, -10.13], [-4.038, 10.813, -9.956], [-5.171, 8.659, -9.303], [-3.399, 3.494, -9.165], [-2.116, 9.733, -8.764], [-0.063, 2.761, -8.763], [-4.288, 11.503, -7.505], [-2.046, 1.548, -7.414], [-2.112, 7.378, -7.429], [-4.191, 5.786, -7.382], [0.056, 5.85, -7.402], [-6.352, 7.433, -7.31], [-2.087, 8.855, -5.218], [-6.262, 8.855, -5.218], [-2.087, 2.952, -5.218], [-4.174, 4.428, -5.218], [-4.174, 10.331, -5.218], [0.0, 4.428, -5.218], [-4.174, 5.904, -3.131], [-4.174, 11.807, -3.131], [0.0, 5.904, -3.131], [-2.087, 7.38, -3.131], [-6.262, 7.38, -3.131], [2.087, 7.38, -3.131], [-2.087, 8.855, -1.044], [-6.262, 8.855, -1.044], [-2.087, 2.952, -1.044], [-4.174, 4.428, -1.044], [-4.174, 10.331, -1.044], [0.0, 4.428, -1.044], [-4.174, 5.904, 1.044], [-8.349, 5.904, 1.044], [0.0, 5.904, 1.044], [-2.087, 7.38, 1.044], [-6.262, 7.38, 1.044], [2.087, 7.38, 1.044], [-2.087, 8.855, 3.131], [-6.262, 8.855, 3.131], [-2.087, 2.952, 3.131], [-4.174, 4.428, 3.131], [-4.174, 10.331, 3.131], [0.0, 4.428, 3.131], [-4.174, 5.904, 5.218], [-8.349, 5.904, 5.218], [0.0, 5.904, 5.218], [-2.087, 7.38, 5.218], [-6.262, 7.38, 5.218], [2.087, 7.38, 5.218], [-6.267, 8.853, 7.208], [-4.166, 4.384, 7.229], [-1.983, 2.948, 7.251], [-2.155, 8.831, 7.322], [0.076, 4.587, 7.413], [-4.22, 10.449, 7.524], [-4.279, 5.806, 9.383], [-6.853, 7.385, 9.514], [-1.179, 5.262, 9.616], [1.342, 7.62, 9.646], [2.225, 4.78, 9.698], [-2.166, 7.614, 9.719], [-3.003, 10.22, 10.109], [-3.042, 3.976, 10.968], [-5.04, 8.795, 10.976], [-0.412, 0.465, 11.098], [0.384, 5.335, 11.563], [-3.138, 8.114, 11.752], [-5.482, 6.428, 12.243], [-1.577, 4.955, 12.394], [-0.647, 7.669, 12.27], [-4.313, 10.356, 12.463], [2.137, 5.874, 12.683], [-1.654, 2.422, 12.656], [1.388, 3.258, 12.662], [-2.124, 9.872, 12.733], [-4.008, 4.356, 12.85], [0.413, 0.888, 13.022], [-3.002, 6.393, 13.143], [-7.112, 4.979, 14.703], [-3.73, 8.487, 14.556], [0.412, 5.416, 14.621], [1.11, 7.819, 14.847], [2.564, 3.985, 14.851], [-1.677, 6.808, 14.882], [-4.366, 5.944, 14.906], [-0.205, 2.913, 14.9], [-2.326, 4.357, 14.956], [3.234, 6.364, 15.015], [-0.921, 9.32, 15.017], [-6.45, 7.38, 15.08], [0.469, 0.964, 17.246], [-3.704, 3.921, 17.183], [1.885, 5.888, 17.175], [-5.061, 7.884, 17.158], [-2.313, 8.832, 17.133], [-0.917, 4.913, 17.095], [-4.364, 10.31, 17.196], [-0.201, 7.34, 17.148], [1.159, 3.489, 17.132], [-5.779, 5.378, 17.243], [-3.026, 6.441, 17.149], [-1.603, 2.421, 17.248], [-3.032, 10.816, 19.642], [1.186, 7.919, 19.536], [2.62, 3.922, 19.406], [-4.409, 5.91, 19.558], [-1.6, 6.884, 19.482], [-0.245, 2.963, 19.445], [-3.661, 8.349, 19.492], [0.509, 5.463, 19.338], [-6.48, 7.32, 19.374], [-0.943, 9.339, 19.459], [-2.332, 4.476, 19.361], [3.246, 6.41, 19.644]]}, "structure_relaxed_in_r2scan": {"lattice_angstrom": [[4.174, 5.904, 0.0], [-8.349, 5.904, 0.0], [0.7, 0.707, 36.646]], "species": ["Sc", "Co", "Co", "Co", "Sc", "Sc", "Co", "Sc", "Sc", "Sc", "Co", "Co", "P", "P", "P", "Co", "Co", "Co", "In", "Co", "Co", "In", "Sc", "Sc", "Sc", "P", "P", "Sc", "Sc", "P", "Co", "In", "In", "In", "Sc", "In", "P", "P", "In", "In", "P", "In", "In", "In", "P", "P", "P", "In", "In", "In", "P", "P", "P", "In", "In", "In", "P", "P", "P", "In", "In", "In", "P", "P", "P", "In", "In", "In", "P", "P", "P", "In", "In", "In", "P", "P", "P", "In", "P", "In", "In", "P", "P", "In", "In", "Sc", "In", "Sc", "P", "Sc", "P", "P", "P", "P", "Co", "Sc", "Co", "Sc", "Co", "Co", "Sc", "Sc", "P", "Co", "Co", "P", "Co", "Sc", "Sc", "Co", "Co", "Co", "Co", "Co", "Sc", "Sc", "Sc", "Sc", "Co", "Co", "Co", "Co", "Co", "Co", "Sc", "Sc", "Sc", "Sc", "Sc", "Sc", "Co", "Co", "Co", "Co", "Co", "Co", "Sc", "Sc", "Sc", "Sc", "Sc", "Sc"], "cartesian_positions_angstrom": [[0.57, 2.594, -15.209], [-4.406, 3.233, -15.148], [-5.751, 7.058, -15.108], [-1.539, 4.269, -15.232], [-2.319, 2.014, -14.722], [-0.893, 6.663, -14.864], [-3.057, 8.054, -14.862], [-6.467, 4.585, -14.702], [-5.058, 9.533, -14.655], [-3.654, 5.568, -14.721], [-0.269, 0.272, -14.792], [1.136, 5.107, -14.761], [-0.422, 4.028, -13.419], [-6.871, 6.906, -13.237], [2.282, 5.922, -13.077], [-4.787, 7.148, -12.891], [-2.344, 6.784, -12.672], [-0.458, 1.899, -12.714], [-0.392, 8.583, -12.599], [-4.114, 11.392, -12.357], [0.14, 5.89, -12.342], [-3.377, 9.062, -12.074], [1.61, 3.532, -11.798], [-2.157, 4.424, -11.698], [-5.919, 5.42, -11.214], [-3.715, 6.525, -10.96], [0.333, 1.156, -10.648], [1.947, 6.871, -10.61], [-1.41, 7.172, -10.1], [0.069, 5.066, -10.158], [-4.059, 10.822, -9.961], [-5.204, 8.641, -9.339], [-3.45, 3.547, -9.217], [-2.186, 9.657, -8.757], [-0.1, 2.8, -8.752], [-4.261, 11.555, -7.506], [-2.052, 1.545, -7.435], [-2.11, 7.37, -7.367], [-4.181, 5.777, -7.42], [0.049, 5.849, -7.427], [-6.342, 7.431, -7.311], [-2.087, 8.855, -5.218], [-6.262, 8.855, -5.218], [-2.087, 2.952, -5.218], [-4.174, 4.428, -5.218], [-4.174, 10.331, -5.218], [0.0, 4.428, -5.218], [-4.174, 5.904, -3.131], [-4.174, 11.807, -3.131], [0.0, 5.904, -3.131], [-2.087, 7.38, -3.131], [-6.262, 7.38, -3.131], [2.087, 7.38, -3.131], [-2.087, 8.855, -1.044], [-6.262, 8.855, -1.044], [-2.087, 2.952, -1.044], [-4.174, 4.428, -1.044], [-4.174, 10.331, -1.044], [0.0, 4.428, -1.044], [-4.174, 5.904, 1.044], [-8.349, 5.904, 1.044], [0.0, 5.904, 1.044], [-2.087, 7.38, 1.044], [-6.262, 7.38, 1.044], [2.087, 7.38, 1.044], [-2.087, 8.855, 3.131], [-6.262, 8.855, 3.131], [-2.087, 2.952, 3.131], [-4.174, 4.428, 3.131], [-4.174, 10.331, 3.131], [0.0, 4.428, 3.131], [-4.174, 5.904, 5.218], [-8.349, 5.904, 5.218], [0.0, 5.904, 5.218], [-2.087, 7.38, 5.218], [-6.262, 7.38, 5.218], [2.087, 7.38, 5.218], [-6.205, 8.87, 7.197], [-4.153, 4.395, 7.218], [-1.952, 2.974, 7.252], [-2.157, 8.859, 7.357], [0.108, 4.603, 7.412], [-4.197, 10.504, 7.538], [-4.294, 5.779, 9.383], [-6.817, 7.455, 9.535], [-1.171, 5.31, 9.599], [1.366, 7.712, 9.611], [2.142, 4.845, 9.593], [-2.247, 7.649, 9.758], [-3.107, 10.403, 10.247], [-2.991, 4.005, 11.022], [-5.071, 8.92, 10.998], [-0.536, 0.696, 10.948], [0.386, 5.38, 11.582], [-3.086, 8.251, 11.784], [-5.273, 6.563, 12.235], [-1.508, 4.868, 12.465], [-0.699, 7.796, 12.112], [-4.58, 9.876, 12.896], [2.216, 5.674, 12.631], [-1.783, 2.284, 12.692], [1.19, 3.127, 12.559], [-2.268, 10.13, 12.808], [-4.047, 4.443, 12.841], [0.588, 0.307, 12.793], [-2.881, 6.409, 13.146], [-7.113, 4.874, 14.882], [-3.7, 8.362, 14.71], [0.44, 5.388, 14.576], [1.14, 7.771, 14.908], [2.492, 3.888, 14.89], [-1.619, 6.789, 14.908], [-4.362, 5.916, 14.94], [-0.251, 2.869, 14.855], [-2.333, 4.327, 14.94], [3.267, 6.284, 14.947], [-0.897, 9.275, 14.955], [-6.481, 7.31, 14.993], [0.468, 0.904, 17.195], [-3.697, 3.869, 17.176], [1.876, 5.823, 17.134], [-5.077, 7.822, 17.146], [-2.303, 8.788, 17.143], [-0.91, 4.864, 17.101], [-4.381, 10.257, 17.207], [-0.201, 7.298, 17.148], [1.148, 3.413, 17.12], [-5.771, 5.329, 17.212], [-3.008, 6.37, 17.159], [-1.608, 2.362, 17.202], [-3.031, 10.756, 19.598], [1.189, 7.854, 19.488], [2.616, 3.866, 19.405], [-4.396, 5.853, 19.518], [-1.595, 6.831, 19.456], [-0.229, 2.902, 19.413], [-3.662, 8.291, 19.468], [0.507, 5.394, 19.334], [-6.472, 7.251, 19.36], [-0.932, 9.29, 19.454], [-2.317, 4.406, 19.362], [3.246, 6.359, 19.585]]}}, {"contact_face": "(100)", "contact_strains_percent": [-0.2, -5.9], "area_angstrom2": 73.9, "formula": "Co32In32P39Sc39", "electron_barrier_eV": -0.01, "hole_barrier_eV": 1.35, "interface_energy_J_per_m2": -0.46, "rough_electron_barriers_at_the_semiconductors_upper_and_lower_faces_from_the_field_in_its_middle_eV": [-0.22, 0.2], "k_mesh": [4, 2, 1], "largest_force_eV_per_angstrom": 0.098, "relaxation_settled": true, "thickest_mixed_layer_angstrom": 2.6, "contact_atoms": 71, "contact_atoms_over_3.6_angstrom_from_the_semiconductors": 36, "structure_from_the_learned_potential": {"lattice_angstrom": [[0.0, 5.904, 0.0], [-12.523, 0.0, 0.0], [-1.139, -0.763, 38.769]], "species": ["Sc", "Sc", "Sc", "Sc", "Sc", "Sc", "Sc", "Sc", "Co", "Co", "Co", "Co", "Co", "Co", "Co", "P", "Co", "P", "P", "Sc", "Sc", "Sc", "Sc", "P", "Sc", "Sc", "Sc", "P", "P", "In", "P", "In", "In", "In", "In", "P", "P", "P", "In", "In", "In", "In", "P", "P", "P", "In", "In", "In", "P", "P", "P", "In", "In", "In", "P", "P", "P", "In", "In", "In", "P", "P", "P", "In", "In", "In", "P", "P", "P", "In", "In", "In", "P", "P", "P", "In", "In", "P", "P", "P", "In", "P", "In", "In", "P", "In", "P", "In", "In", "P", "P", "P", "Sc", "Sc", "P", "Sc", "Sc", "Sc", "Sc", "Sc", "Co", "P", "Sc", "Co", "Co", "Co", "Co", "Co", "Co", "Co", "Sc", "Sc", "Sc", "Sc", "Sc", "Sc", "Sc", "Sc", "Co", "Co", "Co", "Co", "Co", "Co", "Co", "Co", "Sc", "Sc", "Sc", "Sc", "Sc", "Sc", "Sc", "Sc", "Co", "Co", "Co", "Co", "Co", "Co", "Co", "Co"], "cartesian_positions_angstrom": [[-5.118, 0.213, -15.618], [-2.085, 3.152, -15.57], [-11.263, 0.438, -15.551], [-8.209, 0.269, -15.478], [-5.217, 3.234, -15.41], [-11.43, 3.459, -15.329], [-8.298, 3.236, -15.285], [-1.838, 0.214, -15.283], [-3.932, 1.591, -13.998], [-0.21, 1.914, -13.88], [-9.787, 1.662, -13.692], [-6.638, 1.591, -13.652], [-3.208, 4.654, -13.553], [-9.634, 4.778, -13.522], [-6.841, 4.783, -13.51], [-0.934, 4.206, -13.484], [-11.843, 5.628, -13.253], [-4.964, 0.002, -12.938], [-8.268, 0.392, -12.706], [-2.237, 2.198, -12.543], [-5.051, 3.311, -12.179], [-11.449, 3.235, -12.095], [-8.275, 3.124, -11.94], [-0.138, 1.022, -11.712], [-2.043, 5.146, -11.169], [-10.275, 0.11, -11.017], [-6.437, 0.128, -10.794], [-4.329, 4.716, -9.626], [-12.476, 4.336, -9.574], [-2.129, 2.51, -9.589], [-8.353, 4.685, -9.458], [-6.296, 2.914, -9.444], [-10.255, 2.793, -9.43], [-12.506, 5.78, -7.406], [-4.187, 5.861, -7.336], [-2.067, 1.407, -7.299], [-6.242, 1.522, -7.297], [-10.453, 1.452, -7.278], [-8.331, 0.048, -7.232], [-10.436, 2.952, -5.218], [-6.262, 2.952, -5.218], [-2.087, 2.952, -5.218], [0.0, 4.428, -5.218], [-8.349, 4.428, -5.218], [-4.174, 4.428, -5.218], [-8.349, 0.0, -3.131], [-4.174, 0.0, -3.131], [0.0, 0.0, -3.131], [-10.436, 1.476, -3.131], [-6.262, 1.476, -3.131], [-2.087, 1.476, -3.131], [-6.262, 2.952, -1.044], [-2.087, 2.952, -1.044], [-10.436, 2.952, -1.044], [-8.349, 4.428, -1.044], [-4.174, 4.428, -1.044], [0.0, 4.428, -1.044], [-4.174, 0.0, 1.044], [0.0, 0.0, 1.044], [-8.349, 0.0, 1.044], [-6.262, 1.476, 1.044], [-2.087, 1.476, 1.044], [-10.436, 1.476, 1.044], [-2.087, 2.952, 3.131], [-10.436, 2.952, 3.131], [-6.262, 2.952, 3.131], [-4.174, 4.428, 3.131], [0.0, 4.428, 3.131], [-8.349, 4.428, 3.131], [0.0, 0.0, 5.218], [-8.349, 0.0, 5.218], [-4.174, 0.0, 5.218], [-2.087, 1.476, 5.218], [-10.436, 1.476, 5.218], [-6.262, 1.476, 5.218], [-2.094, 2.995, 7.239], [-10.444, 2.955, 7.263], [-4.22, 4.398, 7.296], [-8.328, 4.386, 7.295], [-12.517, 4.445, 7.338], [-6.268, 2.861, 7.39], [-2.158, 1.477, 9.295], [-4.266, 5.867, 9.34], [-8.251, 5.817, 9.347], [-10.384, 1.449, 9.343], [-0.03, 0.064, 9.384], [-6.248, 1.56, 9.684], [-10.577, 3.172, 11.18], [-2.133, 3.01, 11.318], [-8.286, 4.437, 11.527], [-4.229, 4.62, 11.538], [-0.137, 4.553, 11.575], [-7.808, 1.828, 11.912], [-4.704, 2.028, 12.364], [-10.278, 1.408, 13.209], [-6.163, 4.838, 13.436], [-2.908, 5.373, 13.73], [-0.091, 2.7, 13.828], [-9.387, 3.923, 13.978], [-12.215, 5.644, 14.007], [-6.368, 2.082, 14.018], [-2.858, 2.439, 14.337], [-8.243, 0.986, 14.834], [-4.438, 1.039, 14.992], [-4.509, 3.73, 15.159], [-1.53, 1.04, 15.375], [-7.497, 3.742, 15.374], [-1.591, 3.951, 15.417], [-10.902, 1.226, 15.474], [-11.206, 4.019, 15.607], [-6.172, 5.376, 16.813], [-3.146, 5.416, 16.973], [-6.17, 2.403, 16.992], [-9.424, 5.419, 17.06], [-0.036, 2.502, 17.112], [-9.382, 2.56, 17.076], [-3.133, 2.451, 17.075], [-0.029, 5.482, 17.107], [-4.703, 3.945, 18.546], [-1.602, 3.976, 18.614], [-10.95, 3.982, 18.632], [-7.752, 3.952, 18.527], [-4.687, 0.961, 18.58], [-1.602, 1.005, 18.638], [-10.936, 1.045, 18.617], [-7.787, 0.986, 18.509], [-3.141, 2.475, 20.152], [-12.522, 2.504, 20.231], [-9.362, 2.488, 20.197], [-6.254, 2.457, 20.162], [-3.131, 5.432, 20.214], [-12.505, 5.458, 20.179], [-9.362, 5.447, 20.157], [-6.26, 5.413, 20.06], [-4.691, 3.933, 21.713], [-1.569, 3.982, 21.677], [-10.909, 3.971, 21.742], [-7.848, 3.926, 21.716], [-4.735, 0.955, 21.753], [-1.551, 1.03, 21.79], [-10.908, 1.072, 21.76], [-7.828, 1.004, 21.756]]}, "structure_relaxed_in_r2scan": {"lattice_angstrom": [[0.0, 5.904, 0.0], [-12.523, 0.0, 0.0], [-1.15, -0.779, 38.741]], "species": ["Sc", "Sc", "Sc", "Sc", "Sc", "Sc", "Sc", "Sc", "Co", "Co", "Co", "Co", "Co", "Co", "Co", "P", "Co", "P", "P", "Sc", "Sc", "Sc", "Sc", "P", "Sc", "Sc", "Sc", "P", "P", "In", "P", "In", "In", "In", "In", "P", "P", "P", "In", "In", "In", "In", "P", "P", "P", "In", "In", "In", "P", "P", "P", "In", "In", "In", "P", "P", "P", "In", "In", "In", "P", "P", "P", "In", "In", "In", "P", "P", "P", "In", "In", "In", "P", "P", "P", "In", "In", "P", "P", "P", "In", "P", "In", "In", "P", "In", "P", "In", "In", "P", "P", "P", "Sc", "Sc", "P", "Sc", "Sc", "Sc", "Sc", "Sc", "Co", "P", "Sc", "Co", "Co", "Co", "Co", "Co", "Co", "Co", "Sc", "Sc", "Sc", "Sc", "Sc", "Sc", "Sc", "Sc", "Co", "Co", "Co", "Co", "Co", "Co", "Co", "Co", "Sc", "Sc", "Sc", "Sc", "Sc", "Sc", "Sc", "Sc", "Co", "Co", "Co", "Co", "Co", "Co", "Co", "Co"], "cartesian_positions_angstrom": [[-5.114, 0.253, -15.598], [-2.074, 3.145, -15.55], [-11.263, 0.404, -15.519], [-8.206, 0.296, -15.466], [-5.182, 3.272, -15.374], [-11.41, 3.427, -15.335], [-8.264, 3.255, -15.293], [-1.82, 0.213, -15.287], [-3.975, 1.605, -13.917], [-0.208, 1.901, -13.909], [-9.775, 1.692, -13.707], [-6.673, 1.66, -13.65], [-3.188, 4.616, -13.568], [-9.66, 4.779, -13.534], [-6.868, 4.793, -13.542], [-0.93, 4.161, -13.478], [-11.854, 5.597, -13.233], [-4.94, -0.087, -12.948], [-8.278, 0.409, -12.714], [-2.246, 2.155, -12.54], [-5.044, 3.324, -12.144], [-11.452, 3.216, -12.115], [-8.278, 3.116, -11.959], [-0.152, 1.007, -11.713], [-1.979, 5.071, -11.218], [-10.26, 0.142, -11.077], [-6.458, 0.173, -10.85], [-4.344, 4.769, -9.646], [-12.47, 4.322, -9.552], [-2.136, 2.534, -9.58], [-8.353, 4.687, -9.475], [-6.308, 2.946, -9.423], [-10.258, 2.778, -9.432], [-12.512, 5.789, -7.421], [-4.197, 5.872, -7.351], [-2.074, 1.411, -7.293], [-6.25, 1.526, -7.283], [-10.453, 1.452, -7.266], [-8.334, 0.049, -7.255], [-10.436, 2.952, -5.218], [-6.262, 2.952, -5.218], [-2.087, 2.952, -5.218], [0.0, 4.428, -5.218], [-8.349, 4.428, -5.218], [-4.174, 4.428, -5.218], [-8.349, 0.0, -3.131], [-4.174, 0.0, -3.131], [0.0, 0.0, -3.131], [-10.436, 1.476, -3.131], [-6.262, 1.476, -3.131], [-2.087, 1.476, -3.131], [-6.262, 2.952, -1.044], [-2.087, 2.952, -1.044], [-10.436, 2.952, -1.044], [-8.349, 4.428, -1.044], [-4.174, 4.428, -1.044], [0.0, 4.428, -1.044], [-4.174, 0.0, 1.044], [0.0, 0.0, 1.044], [-8.349, 0.0, 1.044], [-6.262, 1.476, 1.044], [-2.087, 1.476, 1.044], [-10.436, 1.476, 1.044], [-2.087, 2.952, 3.131], [-10.436, 2.952, 3.131], [-6.262, 2.952, 3.131], [-4.174, 4.428, 3.131], [0.0, 4.428, 3.131], [-8.349, 4.428, 3.131], [0.0, 0.0, 5.218], [-8.349, 0.0, 5.218], [-4.174, 0.0, 5.218], [-2.087, 1.476, 5.218], [-10.436, 1.476, 5.218], [-6.262, 1.476, 5.218], [-2.091, 2.994, 7.263], [-10.446, 2.95, 7.288], [-4.217, 4.403, 7.28], [-8.334, 4.391, 7.284], [-12.515, 4.452, 7.328], [-6.269, 2.861, 7.407], [-2.154, 1.477, 9.289], [-4.253, 5.862, 9.354], [-8.246, 5.795, 9.372], [-10.367, 1.479, 9.376], [-0.023, 0.086, 9.386], [-6.256, 1.556, 9.654], [-10.59, 3.237, 11.213], [-2.146, 2.961, 11.372], [-8.278, 4.504, 11.602], [-4.233, 4.651, 11.56], [-0.189, 4.577, 11.561], [-7.827, 1.837, 11.885], [-4.72, 2.085, 12.465], [-10.323, 1.4, 13.185], [-6.128, 4.892, 13.46], [-2.904, 5.345, 13.748], [-0.102, 2.71, 13.85], [-9.373, 3.773, 14.036], [-12.206, 5.626, 13.983], [-6.449, 2.085, 14.022], [-2.86, 2.447, 14.335], [-8.291, 0.843, 14.776], [-4.424, 1.022, 15.037], [-4.494, 3.724, 15.15], [-1.534, 1.047, 15.398], [-7.46, 3.766, 15.397], [-1.57, 3.946, 15.44], [-10.897, 1.242, 15.48], [-11.183, 4.056, 15.601], [-6.172, 5.386, 16.835], [-3.14, 5.407, 16.975], [-6.184, 2.4, 16.962], [-9.414, 5.415, 17.066], [-0.025, 2.515, 17.097], [-9.363, 2.548, 17.05], [-3.141, 2.441, 17.081], [-0.011, 5.491, 17.094], [-4.689, 3.942, 18.549], [-1.593, 3.974, 18.6], [-10.946, 3.984, 18.618], [-7.76, 3.947, 18.538], [-4.677, 0.969, 18.577], [-1.589, 1.004, 18.617], [-10.932, 1.049, 18.601], [-7.791, 0.992, 18.539], [-3.138, 2.474, 20.156], [-12.52, 2.507, 20.212], [-9.361, 2.492, 20.185], [-6.243, 2.461, 20.157], [-3.13, 5.426, 20.199], [-12.503, 5.457, 20.169], [-9.363, 5.448, 20.153], [-6.254, 5.414, 20.056], [-4.693, 3.946, 21.718], [-1.561, 3.97, 21.683], [-10.908, 3.965, 21.723], [-7.828, 3.935, 21.715], [-4.724, 0.95, 21.743], [-1.536, 1.017, 21.761], [-10.919, 1.061, 21.753], [-7.816, 1.014, 21.737]]}}], "notes_on_the_results": {"notes": ["in cells 1, 2, 3 and 4 the two interfaces together are rich in the semiconductor's anions, as the search could choose among a face's endings and add atoms; a real contact with fewer to draw on could have another barrier", "at electron barriers under 0.09 eV the Fermi level is inside r²SCAN's own conduction band, whose electrons may hold the barrier up", "in all of its cells the two crystals have mixed, so the interface isn't abrupt: the barrier there is that of the mixed layer found, and not of the contact's own crystal and face, and the interface energy includes the heat of that reaction, as far as this thin cell and short search let it go", "the search could add or remove atoms at the chemical potentials given, as if from a reservoir, and the interface energy includes what that gained; had the two crystals been their only source, with pure elements left over, the same cells would give −0.37 J/m², or less if those elements reacted in turn"]}, "run_times": ["structure search with the learned potential PET-MAD, 4 runs (97 to 198 atoms): 597 to 1,312 s each on 16 vCPUs (AMD EPYC).", "r²SCAN relaxation in our DFT code, 4 runs (97 to 198 atoms): 93 to 509 s each on 16 vCPUs (AMD EPYC, Intel Xeon).", "r²SCAN single point in our DFT code (97 atoms): 363 s on 16 vCPUs (Intel Xeon).", "r²SCAN single point in our DFT code (198 atoms): 131 s on 60 vCPUs (AMD EPYC).", "r²SCAN single point in our DFT code, 2 runs (142 atoms): 153 to 312 s each on 16 vCPUs (AMD EPYC, Intel Xeon)."]}